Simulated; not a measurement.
{"formula": "Sr2MgH6", "space_group": "P-3m1", "property": "point defect", "of": {"defect": "H vacancy"}, "method": {"name": "r²SCAN supercell at one k-point, searched from several starting structures in PBEsol, corrected for its size, and set against HSE06's band edges", "program": "VASP 6.6.1, with our DFT code for the band edges and the permittivity, and pydefect 0.10.1 for the correction", "known_error": "Seven anion vacancies' levels were 0.6 eV from measured ones on average; formation energies were 0.5 eV off for Schottky and Frenkel pairs, nearly all in halides, and a like calculation of neutral oxygen vacancies was 0.8 eV off."}, "notes": ["Charges from +1 to −1 were calculated, in a supercell of 54 atoms whose images lie 9.5 Å apart. There, at one mean-value k-point, away from Γ, VASP relaxed five defect structures with PBEsol, and then, with r²SCAN, the best at each charge that the defect held. A relaxation stops, often at its first step in the second functional, once it is predicted to gain under 4 meV more in the first or 8 meV in the second, and that gain is counted. One that runs out of steps may have up to 50 meV left. The size correction (after Kumagai and Oba) uses a static permittivity of 11.9 to 17.2 by axis.", "The remaining notes are on the crystal's structure and ground state.", "The gap in r²SCAN is typically 20 to 30% too narrow, by our tests."], "caution": "Some of these results are doubtful; see the notes after them.", "values": {"host_band_gap_eV": 3.72, "stable_charges": [1, 0, -1], "transition_levels": [{"charges": "+1/0", "above_valence_band_eV": 2.56, "below_conduction_band_eV": 1.16}, {"charges": "0/-1", "above_valence_band_eV": 3.21, "below_conduction_band_eV": 0.51}], "formation_energy_with_fermi_level_at_valence_band_top_eV": {"+1": -1.78, "0": 0.79, "-1": 4.0}, "formation_energy_with_fermi_level_in_mid_gap_eV": 0.08, "growth_for_these_energies": {"chemical_potentials_from_elements_at_0_K_eV": {"H": -0.47}, "in_equilibrium_with": ["elemental Mg", "solid SrH₂ from the Materials Project", "solid SrMgH₄ from the Materials Project"]}, "unpaired_electrons": {"+1": 0, "0": 1, "-1": 0}, "capture_of_a_carrier": {"charge_before": 0, "captures": "hole", "zero_phonon_line_eV": 2.56, "relaxation_energy_eV": 0.95, "mean_phonon_energy_meV": 85, "huang_rhys_factor": 11.2, "classical_barrier_to_nonradiative_capture_eV": 0.69, "emission_peak_if_radiative_eV": 1.62, "emission_width_at_300_K_eV": 0.69}}, "structure": {"cell": {"a": 5.471, "c": 4.187}, "sites": [["Sr", "2d", "1/3", "2/3", 0.2636], ["Mg", "1a", 0, 0, 0], ["H", "6i", 0.1767, 0.8233, 0.7652]], "relaxed_in": "r²SCAN", "starting_structure": "a calculated one from the Materials Project"}, "ground_state": {"method": "r²SCAN", "program": "our DFT code", "energy_above_hull_meV_per_atom": 5, "magnetic_order": "none"}, "notes_on_the_results": {"notes": ["Aligned by the mean electrostatic potential, HSE06's valence-band top lies 0.38 eV below r²SCAN's, and its conduction-band bottom 0.06 eV above r²SCAN's, whose gap is 3.28 eV with the supercell's settings. Unless it is said below, a deep level stays put while those edges move, so its depth changes by that edge's shift.", "At a charge of +1, its nearest Mg (at first 1.94 Å away) moves about 0.15 Å outwards. At a charge of 0, with one unpaired electron and 66% of the atoms' spin on one Mg and four Sr, its nearest Mg (at first 1.94 Å away) moves by under 0.05 Å on average. At a charge of −1, its nearest Mg (at first 1.94 Å away) moves about 0.15 Å inwards.", "By these energies the crystal can't form from H₂ at 1000 K and 1 bar (−0.71 eV for H), so, of the growths that its competing phases allow, the one that needs the least of that gas is taken, whether or not it is the best. These energies put the crystal 5 meV per atom above its competing phases of other formulas, which is within the functional's error, so it is taken as level with them, which narrows the chemical potentials' range or fixes them.", "At a charge of 0 the defect can capture a hole from the valence-band top, which frees 2.56 eV. The atoms then move, by 2.2 amu^½ Å in mass-weighted distance, and give 0.95 eV to phonons, so the emission peaks at 1.62 eV. Of that relaxation, 0.38 eV is the correction for the cell's size, mostly for the ions' polarisation beyond it. The motion and its forces are only those within the cell. By the forces that set off that motion, the phonons' mean energy is 85 meV, and so the Huang–Rhys factor is 11. That makes the band 0.67 eV wide at half its height in the cold, and 0.69 eV at 300 K. The two states' parabolas cross 0.69 eV up, which is the classical barrier to capture without light. Any error in HSE06's gap passes into these energies. Stiff modes rule the phonons' mean energy, so the Huang–Rhys factor is a lower bound. In our tests in GaN, this method's emission peaks were 0.15 to 0.9 eV too low.", "With the Fermi level less than 1.78 eV above the valence-band top its energy is below zero, so it would form until it had pushed the Fermi level back.", "HSE06 often makes so wide a gap too narrow, by a few tenths of an eV or, in the widest, by over 2 eV, so levels may lie further from one edge or both than is given, and one just inside the true gap may be missed. The edges' error also passes into the formation energies of charged states, and of those with a shallow or localised carrier."]}, "run_times": {"this_property": ["Our DFT code, r²SCAN single point (9 atoms, 150 k-points): 7 s on 4 vCPUs (Intel Xeon).", "Our DFT code, HSE06 single point with band energies (9 atoms, 60 k-points, bands at 2 k-points): 7 s on 16 vCPUs (Intel Xeon).", "Our DFT code, r²SCAN single point with band energies (9 atoms, 189 k-points, bands at 4 k-points): 6 s on 4 vCPUs (Intel Xeon).", "Our DFT code, r²SCAN DFPT Γ-point phonons, permittivity and Born charges with their ground state (9 atoms, 150 k-points, further k-points of its own for the field's response): 10 s on 16 vCPUs (AMD EPYC).", "pydefect, finite-size charge corrections, 6 runs: 2 to 3 s each on 4 vCPUs (Intel Xeon), summing to 13 s.", "Its runs, timed or not, include those on the perfect crystal, and any on an element, but not those behind its hull of competing phases."]}}